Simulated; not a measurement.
{"formula": "FeW3(PO4)6", "space_group": "P1", "property": "Bader charges", "method": {"name": "r²SCAN+U (U = 2.5 eV on Fe and 3 eV on W), with Bader's analysis of the density", "program": "our DFT code", "known_error": "In our tests on over 100 crystals, our DFT code's and VASP's mean charges of an element differed by 0.01 e in the median, and by about 0.3 e at most, in perchlorates, where our DFT code's match a calculation with all the electrons."}, "notes": ["Sites are numbered by element in the order of the structure's list, and are given only where an element's atoms differ by 0.05 e or more.", "A Bader charge is not an oxidation state: in a salt it's usually smaller, and in an alloy it also counts how the atoms share the space.", "Our own script averages the atoms' charges, and gives any maximum of the density on a bond between two like atoms of a non-metal or metalloid to those atoms.", "The values leave out spin–orbit coupling.", "The remaining notes are on the crystal's structure and ground state.", "The gap in r²SCAN+U may be too narrow, but a U on Mo or W can also open a gap in a crystal that is really a metal.", "The magnetic orders were compared without spin–orbit coupling, which is strong on W, and can change which is lowest.", "r²SCAN+U can choose the wrong magnetic order, or give one to a crystal that really has none.", "With a U, an order of the d orbitals can distort a crystal far more than it really does."], "caution": "The crystal's structure or ground state is in some doubt; see the notes after the results.", "values": {"mean_charges_e": {"Fe": 2.12, "W": 3.06, "P": 3.92, "O": -1.45}, "charges_of_unlike_sites_e": {"O1": -1.38, "O2": -1.51, "O3": -1.47, "O4": -1.49, "O5": -1.51, "O6": -1.45, "O7": -1.43, "O8": -1.43, "O9": -1.47, "O10": -1.44, "O11": -1.4, "O12": -1.4, "O13": -1.44, "O14": -1.41, "O15": -1.45, "O16": -1.42, "O17": -1.46, "O18": -1.5, "O19": -1.45, "O20": -1.51, "O21": -1.46, "O22": -1.5, "O23": -1.38, "O24": -1.45}, "mean_basin_volumes_Å3": {"Fe": 7.3, "W": 9.6, "P": 2.8, "O": 16.1}}, "structure": {"cell": {"a": 8.557, "b": 8.57, "c": 8.818, "alpha": 118.71, "beta": 90.03, "gamma": 119.8}, "sites": [["Fe", "1a", 0, 0, 0], ["W", "1a", 0.2133, 0.4262, 0.6469], ["W", "1a", 0.5029, 0.9986, 0.496], ["W", "1a", 0.7132, 0.4202, 0.1384], ["P", "1a", 0.1127, 0.4914, 0.3124], ["P", "1a", 0.3198, 0.2095, 0.8195], ["P", "1a", 0.3873, 0.2086, 0.3151], ["P", "1a", 0.6088, 0.9307, 0.8274], ["P", "1a", 0.8272, 0.9311, 0.3204], ["P", "1a", 0.8892, 0.4962, 0.8181], ["O", "1a", 0.0803, 0.5217, 0.794], ["O", "1a", 0.1156, 0.3176, 0.1526], ["O", "1a", 0.1399, 0.4982, 0.4872], ["O", "1a", 0.1609, 0.0497, 0.8445], ["O", "1a", 0.2143, 0.0482, 0.153], ["O", "1a", 0.2638, 0.7107, 0.3474], ["O", "1a", 0.291, 0.3699, 0.8145], ["O", "1a", 0.3492, 0.3348, 0.4909], ["O", "1a", 0.3578, 0.0952, 0.6437], ["O", "1a", 0.4499, 0.7147, 0.7941], ["O", "1a", 0.4515, 0.0852, 0.3506], ["O", "1a", 0.508, 0.3572, 0.9822], ["O", "1a", 0.5574, 0.3815, 0.3014], ["O", "1a", 0.5567, 0.9311, 0.6573], ["O", "1a", 0.6004, 0.104, 0.9928], ["O", "1a", 0.6331, 0.8876, 0.343], ["O", "1a", 0.7394, 0.2904, 0.6375], ["O", "1a", 0.7968, 0.9612, 0.8471], ["O", "1a", 0.821, 0.7325, 0.2809], ["O", "1a", 0.8538, 0.9688, 0.1702], ["O", "1a", 0.8623, 0.4552, 0.9699], ["O", "1a", 0.8918, 0.6854, 0.8523], ["O", "1a", 0.9181, 0.4651, 0.276], ["O", "1a", 0.9847, 0.1245, 0.5046]], "relaxed_in": "r²SCAN+U (U = 2.5 eV on Fe and 3 eV on W)", "starting_structure": "a calculated one from the Materials Project"}, "ground_state": {"method": "r²SCAN+U", "program": "our DFT code", "energy_above_hull_meV_per_atom": 3, "magnetic_order": "ferrimagnetic"}, "notes_on_the_results": {"notes": ["The basins leave out 6% of the cell, where the density is under 0.001 electrons per bohr³.", "The remaining notes are on the crystal's structure and ground state.", "The crystal's relaxation began in space group R3 with 34 atoms in the primitive cell, and didn't keep that symmetry."]}, "run_times": {"this_property": ["Our DFT code, r²SCAN+U single point with Bader charges (68 atoms, 60 k-points, spin-polarised): 15 min on 16 vCPUs (AMD EPYC)."]}}